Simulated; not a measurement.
{"series": "CH3C(CH2)CHC(CH3)CH2O* + O* → CH3C(CH)CHC(CH3)CH2O* + OH*, on the clean faces of conductors", "what_changes": "the face", "about": "These values are gathered from the members' own records, and the series may have further members that aren't given here. A pair of members is compared in the methods that have both. The methods disagree on it if two put it in opposite orders, each by more than any stated margin, and it's otherwise too close to tell if one is within that margin. Signs are counted likewise. A percentage is null where the mean size is within the margin. Agreement between methods doesn't show that they're right.", "quantities": [{"quantity": "the reaction's energy, in eV", "methods_and_checks": ["Plane-wave PAW DFT. rev-vdW-DF2 made the structures and vibrations, from starts that learned potentials proposed, and r²SCAN+rVV10, optB88-vdW and RPBE are single points on those structures. optB88-vdW is close kin to rev-vdW-DF2, so their agreement shows little, and RPBE has no dispersion, so it binds large fragments too weakly. A star marks what is adsorbed. Each fragment is alone in its cell on a clean face, where a film that grows is crowded and rough. Energies are electronic, with no zero-point energy unless they say so. Against 9 binding energies of H, O and small molecules on Ru, Rh and Ir, derived from measurements, the mean absolute error was 0.33 eV (29% of the mean size) in rev-vdW-DF2, 0.49 (43%) in r²SCAN+rVV10, 0.33 (29%) in optB88-vdW and 0.29 (25%) in RPBE. In rev-vdW-DF2, all of them were too strong. RPBE's error is mostly that of NH₃ and two alkanes, which it binds too weakly or not at all. In rev-vdW-DF2, 7 differences between them of over 0.2 eV (0.61 on average) were 25% off, and 100% had the right sign. So rev-vdW-DF2 missed our pass mark (0.2 eV and 25%, with differences under 50% off and 85% right in sign). Trends between faces are barely tested. No measured case had a halogen, a precursor or a large ligand, or was on Mo or a compound."], "members": [{"member": "Ru(0001)", "rev-vdW-DF2": 0.2, "r²SCAN+rVV10": 0.23, "optB88-vdW": 0.23, "RPBE": 0.13}, {"member": "Ru(10-11)", "rev-vdW-DF2": 0.05, "r²SCAN+rVV10": -0.01, "optB88-vdW": 0.07, "RPBE": 0.15}], "agreement": {"margin": 0.05, "all methods but RPBE": {"on_each_member's_sign": {"agree": 1, "disagree": 0, "too_close_to_tell": 1}, "on_each_pair's_order": {"agree": 1, "disagree": 0}}, "all methods": {"on_each_member's_sign": {"agree": 1, "disagree": 0, "too_close_to_tell": 1}, "on_each_pair's_order": {"agree": 0, "disagree": 0, "too_close_to_tell": 1}}, "r²SCAN+rVV10 against rev-vdW-DF2": {"on_each_member's_sign": {"agree": 1, "disagree": 0, "too_close_to_tell": 1}, "on_each_pair's_order": {"agree": 1, "disagree": 0}, "mean_difference": -0.015, "mean_absolute_difference_as_percent_of_the_mean_size": 36.0, "mean_absolute_difference_in_changes_between_members_as_percent_of_their_mean_size": 60.0}, "optB88-vdW against rev-vdW-DF2": {"on_each_member's_sign": {"agree": 1, "disagree": 0, "too_close_to_tell": 1}, "on_each_pair's_order": {"agree": 1, "disagree": 0}, "mean_difference": 0.025, "mean_absolute_difference_as_percent_of_the_mean_size": 20.0, "mean_absolute_difference_in_changes_between_members_as_percent_of_their_mean_size": 6.7}, "RPBE against rev-vdW-DF2": {"on_each_member's_sign": {"agree": 1, "disagree": 0, "too_close_to_tell": 1}, "on_each_pair's_order": {"agree": 0, "disagree": 0, "too_close_to_tell": 1}, "mean_difference": 0.015, "mean_absolute_difference_as_percent_of_the_mean_size": 68.0, "mean_absolute_difference_in_changes_between_members_as_percent_of_their_mean_size": 113.3}}}, {"quantity": "the barrier, as the rise from the reactants to the highest of them, the top and the products, in eV", "methods_and_checks": ["Plane-wave PAW DFT. rev-vdW-DF2 made the structures and vibrations, from starts that learned potentials proposed, and r²SCAN+rVV10, optB88-vdW and RPBE are single points on those structures. optB88-vdW is close kin to rev-vdW-DF2, so their agreement shows little, and RPBE has no dispersion, so it binds large fragments too weakly. A star marks what is adsorbed. Each fragment is alone in its cell on a clean face, where a film that grows is crowded and rough. Energies are electronic, with no zero-point energy unless they say so. Against 15 barriers of small molecules on Ru, Rh, Ir and NiAl, derived from measurements (three are those of functionals that match molecular beams, one of them RPBE), the mean absolute error was 0.41 eV (46% of the mean size) in rev-vdW-DF2, 0.50 (55%) in r²SCAN+rVV10, 0.35 (39%) in optB88-vdW and 0.16 (18%) in RPBE. On average rev-vdW-DF2 put the 7 from the gas 0.56 eV (77%) too low, the 5 splittings on the surface 0.29 eV (31%) too low and the 3 recombinations 0.28 eV (22%) too high. In rev-vdW-DF2, 29 differences between them of over 0.2 eV (0.87 on average) were 58% off, and 86% had the right sign. So rev-vdW-DF2 missed our pass mark (0.2 eV and 25%, with differences under 50% off and 85% right in sign). RPBE met it. Trends between faces are barely tested. No measured case had a halogen, a precursor or a large ligand, or was on Mo or a silicide."], "members": [{"member": "Ru(0001)", "rev-vdW-DF2": 1.44, "r²SCAN+rVV10": 1.55, "optB88-vdW": 1.48, "RPBE": 1.42}, {"member": "Ru(10-11)", "rev-vdW-DF2": 1.28, "r²SCAN+rVV10": 1.4, "optB88-vdW": 1.3, "RPBE": 1.31}], "agreement": {"margin": 0.05, "all methods but RPBE": {"on_each_member's_sign": {"agree": 2, "disagree": 0}, "on_each_pair's_order": {"agree": 1, "disagree": 0}}, "all methods": {"on_each_member's_sign": {"agree": 2, "disagree": 0}, "on_each_pair's_order": {"agree": 1, "disagree": 0}}, "r²SCAN+rVV10 against rev-vdW-DF2": {"on_each_member's_sign": {"agree": 2, "disagree": 0}, "on_each_pair's_order": {"agree": 1, "disagree": 0}, "mean_difference": 0.115, "mean_absolute_difference_as_percent_of_the_mean_size": 8.5, "mean_absolute_difference_in_changes_between_members_as_percent_of_their_mean_size": 6.2}, "optB88-vdW against rev-vdW-DF2": {"on_each_member's_sign": {"agree": 2, "disagree": 0}, "on_each_pair's_order": {"agree": 1, "disagree": 0}, "mean_difference": 0.03, "mean_absolute_difference_as_percent_of_the_mean_size": 2.2, "mean_absolute_difference_in_changes_between_members_as_percent_of_their_mean_size": 12.5}, "RPBE against rev-vdW-DF2": {"on_each_member's_sign": {"agree": 2, "disagree": 0}, "on_each_pair's_order": {"agree": 1, "disagree": 0}, "mean_difference": 0.005, "mean_absolute_difference_as_percent_of_the_mean_size": 1.8, "mean_absolute_difference_in_changes_between_members_as_percent_of_their_mean_size": 31.3}}}]}